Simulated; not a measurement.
{"series": "Loss of NiPr2 from M(NiPr2)(OMe)3 as a radical, in the gas", "what_changes": "the central atom, M", "about": "These values are gathered from the members' own records, and the series may have further members that aren't given here. A pair of members is compared in the methods that have both. The methods disagree on it if two put it in opposite orders, each by more than any stated margin, and it's otherwise too close to tell if one is within that margin. Signs are counted likewise. A percentage is null where the mean size is within the margin. Agreement between methods doesn't show that they're right.", "quantities": [{"quantity": "the reaction's enthalpy at 298 K, in kJ/mol", "methods_and_checks": [{"for": ["Ti(NiPr2)(OMe)3", "Zr(NiPr2)(OMe)3", "Hf(NiPr2)(OMe)3"], "about": "Single points, in Gaussian bases, on PBE0-D3(BJ) structures, with shared vibrational and spin–orbit terms. CCSD(T) is in a triple-zeta basis, with MP2's correction to quadruple zeta. A member may never have been made. The check that follows covers only the members that are marked as within it. On 30 measured transition metals' bond enthalpies (nearly all to F, Cl or methyl, and none of them to Zr or Hf), ωB97M-V is off by a mean of 18 kJ/mol (4.8%), and passes the marks that were set beforehand."}, {"for": ["Si(NiPr2)(OMe)3"], "about": "Single points, in Gaussian bases, on PBE0-D3(BJ) structures, with shared vibrational and spin–orbit terms. CCSD(T) is in a triple-zeta basis, with MP2's correction to quadruple zeta. A member may never have been made. The check that follows covers only the members that are marked as within it. On 36 measured main-group bond enthalpies (nearly all to H, halogens or alkyls, and none of them to Ga or In), ωB97M-V is off by a mean of 10 kJ/mol (3.1%), and passes the marks that were set beforehand."}], "members": [{"member": "Ti(NiPr2)(OMe)3", "note": "ωB97M-V's reaction energy is 29 kJ/mol below CCSD(T)'s 315 (both electronic), so the main value is unsure.", "ωB97M-V": 277.5, "PBE0-D3(BJ)": 279.7, "r²SCAN-D4": 292.0, "ωB97M(2)": 297.8, "CCSD(T)": 306.6}, {"member": "Zr(NiPr2)(OMe)3", "ωB97M-V": 354.8, "PBE0-D3(BJ)": 340.8, "r²SCAN-D4": 328.6, "ωB97M(2)": 356.6, "CCSD(T)": 360.4}, {"member": "Hf(NiPr2)(OMe)3", "ωB97M-V": 378.1, "PBE0-D3(BJ)": 357.7, "r²SCAN-D4": 346.8, "ωB97M(2)": 380.5, "CCSD(T)": 381.2}, {"member": "Si(NiPr2)(OMe)3", "ωB97M-V": 432.4, "PBE0-D3(BJ)": 400.7, "r²SCAN-D4": 382.9, "ωB97M(2)": 427.1, "CCSD(T)": 425.9}], "agreement": {"margin": 4.0, "all methods": {"on_each_member's_sign": {"agree": 4, "disagree": 0}, "on_each_pair's_order": {"agree": 6, "disagree": 0}}, "PBE0-D3(BJ) against ωB97M-V": {"on_each_member's_sign": {"agree": 4, "disagree": 0}, "on_each_pair's_order": {"agree": 6, "disagree": 0}, "mean_difference": -16.0, "mean_absolute_difference_as_percent_of_the_mean_size": 4.7, "mean_absolute_difference_in_changes_between_members_as_percent_of_their_mean_size": 22.2}, "r²SCAN-D4 against ωB97M-V": {"on_each_member's_sign": {"agree": 4, "disagree": 0}, "on_each_pair's_order": {"agree": 6, "disagree": 0}, "mean_difference": -23.1, "mean_absolute_difference_as_percent_of_the_mean_size": 8.4, "mean_absolute_difference_in_changes_between_members_as_percent_of_their_mean_size": 40.4}, "ωB97M(2) against ωB97M-V": {"on_each_member's_sign": {"agree": 4, "disagree": 0}, "on_each_pair's_order": {"agree": 6, "disagree": 0}, "mean_difference": 4.8, "mean_absolute_difference_as_percent_of_the_mean_size": 2.1, "mean_absolute_difference_in_changes_between_members_as_percent_of_their_mean_size": 15.9}, "CCSD(T) against ωB97M-V": {"on_each_member's_sign": {"agree": 4, "disagree": 0}, "on_each_pair's_order": {"agree": 6, "disagree": 0}, "mean_difference": 7.82, "mean_absolute_difference_as_percent_of_the_mean_size": 3.1, "mean_absolute_difference_in_changes_between_members_as_percent_of_their_mean_size": 22.4}}}, {"quantity": "the length of the bond that breaks, in Å", "methods_and_checks": ["Relaxed in PBE0-D3(BJ), in the DFT code. On 33 measured gas-phase bond lengths, PBE0-D3(BJ) is off by a mean of 0.009 Å (0.5%), and passes the marks that were set beforehand."], "members": [{"member": "Ti(NiPr2)(OMe)3", "PBE0-D3(BJ)": 1.883}, {"member": "Zr(NiPr2)(OMe)3", "PBE0-D3(BJ)": 2.038}, {"member": "Hf(NiPr2)(OMe)3", "PBE0-D3(BJ)": 2.052}, {"member": "Si(NiPr2)(OMe)3", "PBE0-D3(BJ)": 1.693}]}]}